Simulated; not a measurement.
{"formula": "MgHf3Pd4", "space_group": "P4/mmm", "property": "electric field gradients and quadrupole couplings", "method": {"name": "r²SCAN", "program": "our DFT code", "known_error": "In our tests on 74 crystals, 83 quadrupole couplings of various elements lay typically 10% from the measured ones, and within 25% four times in five, though small ones can be far off."}, "notes": ["The gradients are for atoms at rest. Vzz is the tensor's principal value of largest size. A coupling is the size of eQVzz/h, for the isotope's tabulated quadrupole moment Q (Stone, IAEA, INDC(NDS)-0833, 2021). A site's number counts its element's sites in the structure's order.", "Spin–orbit coupling is left out, which can move the gradients at and beside Hf. In our tests it moved some heavy elements' by next to nothing, and Bi's in Bi₂Se₃ by over half.", "The gradient at Pd is what is left of large parts that cancel. In our repeats of gradients over 0.3 × 10²¹ V/m² that passed our other checks, our DFT code's and VASP's sizes differed by over a quarter at 3 of 36 sites of Pd and 12 of 55 of Pt."], "caution": "Some of these results are doubtful; see the notes after them.", "values": {"sites": {"Mg": {"Vzz_1e21_V_per_m2": 0.09, "asymmetry": 0.0, "Vzz_axis": "along c", "isotope": "25Mg", "quadrupole_coupling_size_MHz": 0.444, "highest_NQR_line_MHz": 0.133}, "Hf1": {"Vzz_1e21_V_per_m2": 6.46, "asymmetry": 0.0, "isotope": "177Hf", "quadrupole_coupling_size_MHz": 527, "highest_NQR_line_MHz": 113}, "Hf2": {"Vzz_1e21_V_per_m2": -6.55, "asymmetry": 0.0, "isotope": "177Hf", "quadrupole_coupling_size_MHz": 534, "highest_NQR_line_MHz": 114}, "Hf3": {"Vzz_1e21_V_per_m2": -1.92, "asymmetry": 0.0, "isotope": "177Hf", "quadrupole_coupling_size_MHz": 156, "highest_NQR_line_MHz": 33.5}, "Pd": {"Vzz_1e21_V_per_m2": -0.19, "asymmetry": 0.68, "isotope": "105Pd", "quadrupole_coupling_size_MHz": 3.02, "highest_NQR_line_MHz": 0.842}}}, "structure": {"cell": {"a": 4.686, "c": 6.457}, "sites": [["Mg", "1a", 0, 0, 0], ["Hf", "1b", 0, 0, 0.5], ["Hf", "1c", 0.5, 0.5, 0], ["Hf", "1d", 0.5, 0.5, 0.5], ["Pd", "4i", 0, 0.5, 0.2549]], "relaxed_in": "r²SCAN", "starting_structure": "a calculated one from the Alexandria database"}, "ground_state": {"method": "r²SCAN", "program": "our DFT code", "energy_above_hull_meV_per_atom": 58, "magnetic_order": "none"}, "notes_on_the_results": {"notes": ["At Hf1, Hf2, Hf3 and Pd, a coarser mesh of k-points may change the gradient by up to a quarter, or by 0.04 × 10²¹ V/m² where it is small."]}, "run_times": {"this_property": ["Our DFT code, r²SCAN single point with electric field gradients (8 atoms, 2,800 k-points): 18 s on 16 vCPUs (AMD EPYC).", "Our DFT code, r²SCAN single point with electric field gradients (8 atoms, 1,280 k-points): 32 s on 4 vCPUs (AMD EPYC).", "Together these used 6.9 vCPU-minutes."]}}